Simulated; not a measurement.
{"formula": "Zn3P2S8", "space_group": "P-4n2", "property": "point defect", "of": {"defect": "S vacancy", "site": ["S", "8i", 0.0312, 0.237, 0.3749]}, "method": {"name": "r²SCAN supercell at one k-point, searched from several starting structures in PBEsol, corrected for its size, and set against HSE06's band edges", "program": "VASP 6.6.1, with our DFT code for the band edges and the permittivity, and pydefect 0.10.1 for the correction", "known_error": "Seven anion vacancies' levels were 0.6 eV from measured ones on average; formation energies were 0.5 eV off for Schottky and Frenkel pairs, nearly all in halides, and a like calculation of neutral oxygen vacancies was 0.8 eV off."}, "notes": ["The remaining notes are on the crystal's structure and ground state.", "The gap in r²SCAN is typically 20 to 30% too narrow, by our tests."], "caution": "Some of these results are doubtful; see the notes after them.", "values": {"host_band_gap_eV": 3.46, "stable_charges": [2, 1, 0], "further_charges_may_be_stable": true, "transition_levels": [{"charges": "+2/+1", "above_valence_band_eV": 0.38, "below_conduction_band_eV": 3.08}, {"charges": "+1/0", "above_valence_band_eV": 0.69, "below_conduction_band_eV": 2.76}], "formation_energy_with_fermi_level_at_valence_band_top_eV": {"+2": 0.28, "+1": 0.66, "0": 1.35}, "formation_energy_with_fermi_level_in_mid_gap_eV": 1.35, "growth_for_these_energies": {"favours_the_defect": "most", "chemical_potentials_from_elements_at_0_K_eV": {"S": -0.14}, "in_equilibrium_with": ["solid ZnS from the Materials Project", "solid Zn₄(P₂S₆)₃ from the Materials Project"]}, "opposite_growth": {"chemical_potentials_from_elements_at_0_K_eV": {"S": 0.0}, "in_equilibrium_with": ["elemental S"], "adds_to_formation_energy_eV": 0.14}, "unpaired_electrons": {"+2": 0, "+1": 1, "0": 0}, "capture_of_a_carrier": {"charge_before": 1, "captures": "electron", "zero_phonon_line_eV": 2.76, "relaxation_energy_eV": 0.91, "mean_phonon_energy_meV": 41, "huang_rhys_factor": 22.0, "classical_barrier_to_nonradiative_capture_eV": 0.94, "emission_peak_if_radiative_eV": 1.85, "emission_width_at_300_K_eV": 0.56}}, "structure": {"cell": {"a": 7.833, "c": 9.096}, "sites": [["Zn", "2a", 0, 0, 0], ["Zn", "4h", 0, 0.5, 0.0154], ["P", "4f", 0.2423, 0.2577, 0.25], ["S", "8i", 0.0235, 0.7485, 0.8622], ["S", "8i", 0.0312, 0.237, 0.3749]], "relaxed_in": "r²SCAN", "starting_structure": "a measured one from the Crystallography Open Database"}, "ground_state": {"method": "r²SCAN", "program": "our DFT code", "energy_above_hull_meV_per_atom": 0, "magnetic_order": "none"}, "notes_on_the_results": {"notes": ["Charges from +2 to 0 were calculated, in a supercell of 52 atoms whose images lie 11.1 Å apart. There, at one mean-value k-point, away from Γ, VASP relaxed eight defect structures with PBEsol, and then, with r²SCAN, the best at each charge that the defect held. A relaxation stops, often at its first step in the second functional, once it is predicted to gain under 4 meV more in the first or 8 meV in the second, and that gain is counted. One that runs out of steps may have up to 50 meV left. The size correction (after Kumagai and Oba) uses a static permittivity of 8.0 to 9.2 by axis. Of two sites it is on the one that is lowest at a charge of +2, by 0.14 eV in PBEsol. Its other charges were started only there, and on another site its levels may differ.", "Aligned by the mean electrostatic potential, HSE06's valence-band top lies 0.44 eV below r²SCAN's, and its conduction-band bottom 0.30 eV above r²SCAN's, whose gap is 2.72 eV with the supercell's settings. Unless it is said below, a deep level stays put while those edges move, so its depth changes by that edge's shift.", "At a charge of +2, its nearest P (at first 2.01 Å away) moves about 0.55 Å outwards, and its nearest Zn (at first 2.30 Å away) moves about 0.75 Å outwards. At a charge of +1, with one unpaired electron and 75% of the atoms' spin on one P and two S, its nearest P (at first 2.01 Å away) moves about 0.15 Å outwards, and its nearest Zn (at first 2.30 Å away) moves about 0.75 Å outwards. At a charge of 0, its nearest P (at first 2.01 Å away) moves about 0.25 Å inwards, and its nearest Zn (at first 2.30 Å away) moves about 0.6 Å outwards.", "At a charge of +1 the defect can capture an electron from the conduction-band bottom, which frees 2.76 eV. The atoms then move, by 3.6 amu^½ Å in mass-weighted distance, and give 0.91 eV to phonons, so the emission peaks at 1.85 eV. Of that relaxation, 0.14 eV is the correction for the cell's size, mostly for the ions' polarisation beyond it. The motion and its forces are only those within the cell. By the forces that set off that motion, the phonons' mean energy is 41 meV, and so the Huang–Rhys factor is 22. That makes the band 0.46 eV wide at half its height in the cold, and 0.56 eV at 300 K. The two states' parabolas cross 0.94 eV up, which is the classical barrier to capture without light. Any error in HSE06's gap passes into these energies. Stiff modes rule the phonons' mean energy, so the Huang–Rhys factor is a lower bound. The electron is taken from its band's edge, though by this method it first traps itself in this crystal, by 0.42 eV, which would lower the zero-phonon line by as much. In our tests in GaN, this method's emission peaks were 0.15 to 0.9 eV too low.", "No run was made at a negative charge, since the search stops where PBEsol shows no level of the defect's own for more electrons, so such a state isn't ruled out.", "With the Fermi level at the conduction-band bottom, Zn on S's site and a distant vacancy of Zn together cost 2.2 eV less, so there this vacancy may turn into such a pair. A separate search, for the crystal's doping limits, found this defect lower, with a formation energy at the valence-band top of 4.08 eV at a charge of −1 and 6.99 eV at −2, though perhaps on another site. So a stable charge or a level may be missing or wrong here.", "The level (+2/+1) lies inside r²SCAN's own valence band, and would leave the gap if it moved with that edge to HSE06's. HSE06 often makes so wide a gap too narrow, by a few tenths of an eV or, in the widest, by over 2 eV, so levels may lie further from one edge or both than is given, and one just inside the true gap may be missed. The edges' error also passes into the formation energies of charged states, and of those with a shallow or localised carrier."]}, "run_times": {"this_property": ["Our DFT code, r²SCAN single point (26 atoms, 3×3×3 k-mesh): 17 s on 4 vCPUs (AMD EPYC).", "Our DFT code, HSE06 single point with band energies (26 atoms, 3×3×3 k-mesh, bands at 1 k-point): 2.6 min on 16 vCPUs (AMD EPYC).", "Our DFT code, r²SCAN single point with band energies (26 atoms, 32 k-points, bands at 4 k-points): 17 s on 4 vCPUs (AMD EPYC).", "Our DFT code, r²SCAN DFPT Γ-point phonons, permittivity and Born charges with their ground state (26 atoms, 36 k-points, further k-points of its own for the field's response): 1.7 min on 16 vCPUs (AMD EPYC).", "pydefect, finite-size charge corrections, 8 runs: 2 to 3 s each on 4 vCPUs (AMD EPYC), summing to 18 s.", "Its runs, timed or not, include those on the perfect crystal, and any on an element, but not those behind its hull of competing phases."]}}